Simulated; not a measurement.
{"formula": "La4B2CI5", "space_group": "C2/m", "property": "band gap", "method": {"name": "HSE06, without phonons or spin–orbit coupling, but for the values that name the coupling", "program": "dft", "known_error": "In our tests HSE06 closed several narrow gaps, of up to 0.3 eV, and an optical one of 0.75 eV. A zero can also be false where the real crystal has a lower symmetry."}, "notes": ["The calculation keeps the crystal's symmetry, so it could miss a gap that needs orbitals or charges to order, or atoms to pair."], "values": {"band_gap_eV": 0.0, "band_gap_with_spin_orbit_eV": 0.0}, "structure": {"cell": {"a": 23.518, "b": 4.277, "c": 18.871, "beta": 125.72}, "sites": [["La", "4i", 0.0049, 0, 0.5924], ["La", "4i", 0.0116, 0, 0.8734], ["La", "4i", 0.3426, 0, 0.3955], ["La", "4i", 0.3693, 0, 0.8972], ["B", "4g", 0, 0.1851, 0], ["B", "4i", 0.4964, 0, 0.0493], ["C", "4i", 0.4636, 0, 0.4758], ["I", "4i", 0.1615, 0, 0.2582], ["I", "4i", 0.1617, 0, 0.4794], ["I", "4i", 0.1792, 0, 0.7504], ["I", "4i", 0.1811, 0, 0.0172], ["I", "4i", 0.4836, 0, 0.2635]], "relaxed_in": "r²SCAN+rVV10", "starting_structure": "a calculated one from the Materials Project"}, "ground_state": {"method": "r²SCAN+rVV10", "program": "dft", "energy_above_hull_meV_per_atom": 3, "band_gap_eV": 0.0, "band_gap_with_spin_orbit_eV": 0.0, "magnetic_order": "none"}, "notes_on_the_results": {"notes": ["When HSE06 is made self-consistent with spin–orbit coupling, there is still no gap."]}, "run_times": {"this_property": ["HSE06 single point with band energies (24 atoms, 12 k-points, bands at 9 k-points): 53 s on 32 vCPUs (AMD EPYC).", "r²SCAN+SOC single point with band energies (24 atoms, 48 k-points, with a search for the band edges over many further k-points): 3.1 min on 16 vCPUs (AMD EPYC).", "HSE06+SOC single point with band energies (24 atoms, 12 k-points, bands at 3 k-points): 3.6 min on 32 vCPUs (AMD EPYC).", "r²SCAN single point (24 atoms, 12 k-points): 16 s on 4 vCPUs (AMD EPYC).", "r²SCAN single point (24 atoms, 144 k-points): 45 s on 16 vCPUs (AMD EPYC).", "r²SCAN single point with band energies (24 atoms, 81 k-points, bands at 114 k-points): 82 s on 16 vCPUs (AMD EPYC).", "Together these used 3.8 vCPU-hours."]}}